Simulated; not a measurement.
{"formula": "NiSi", "space_group": "Pnma", "property": "dilute substitutional solute", "of": {"solute": "Sr"}, "method": {"name": "r²SCAN supercell, relaxed in a fixed cell and corrected for its strain", "program": "dft", "known_error": "In pure non-magnetic metals, plain r²SCAN missed 22 measured heats of solution by 0.13 eV on average and up to 0.5, 32 changes of volume by 0.6 Å³ and up to 3.8, with transition metals' the worst, and 18 bindings with a vacancy by 0.07 eV and up to 0.2, and all three heats at saturation were 0.3 to 0.7 eV too high; no compound was checked."}, "notes": ["One atom of Sr took the place of one of Si or Ni in a supercell of 64 atoms that repeats every 10.1 Å, and the atoms were relaxed in the fixed cell. Each of two unlike sites was calculated.", "No site between the atoms was calculated. Each relaxation kept its starting symmetry, so a lower form with less would have been missed. Zero-point motion and the entropy of vibrations are left out."], "caution": "The crystal's structure or ground state is in some doubt; see the notes after the results.", "values": {"replaces": "Si", "heat_of_solution_from_its_element_eV": 2.85, "chemical_potential_of_the_replaced_atom_for_that_heat_from_its_element_eV": -0.31, "heat_of_solution_at_saturation_eV": 3.97, "change_of_volume_Å3_per_solute_atom": 17.1}, "structure": {"cell": {"a": 5.104, "b": 3.354, "c": 5.558}, "sites": [["Ni", "4c", 0.0078, 0.25, 0.1888], ["Si", "4c", 0.1787, 0.25, 0.5841]], "relaxed_in": "r²SCAN", "starting_structure": "a measured one from the Crystallography Open Database"}, "ground_state": {"method": "r²SCAN", "program": "dft", "energy_above_hull_meV_per_atom": 0, "magnetic_order": "none"}, "notes_on_the_results": {"notes": ["Its heat of solution on Si is 2.85 eV, counted from fcc Sr (space group Fm-3m, ferromagnetic in r²SCAN, unlike the real metal; the moments lower it by about 8 meV per atom). That is for the growth of the host that favours the solute most, with a chemical potential, counted from the element at 0 K, of −0.31 eV for Si, in equilibrium with solid Ni₂Si from the Materials Project. It would be 5.20 eV on Ni, in the growth that favours each. At saturation the heat on Si is 3.97 eV, with chemical potentials, counted from the elements at 0 K, of −1.07 eV for Sr and −0.27 eV for Si, in equilibrium with solid SrNiSi₂ from Alexandria and solid SrNi₅Si₃ from Alexandria. The higher that is, the less dissolves.", "Relaxing moves the nearest atoms: 6 Ni by 0.15 to 0.38 Å outwards; 2 Si by 0.16 Å outwards on average. By the cell's stress and the host's bulk modulus, each atom of Sr would swell the crystal by 17.1 Å³, or 144% of a mean atom's volume. For the fixed cell's strain, 0.15 eV has been taken off its energy there. For so large a misfit, larger cells changed the heats by up to 0.2 eV in our tests. No moment was put on the solute.", "The remaining notes are on the crystal's structure and ground state.", "Learned potentials relaxed some other structures of this formula and put them higher, and DFT didn't calculate them, so one may still be lower."]}, "run_times": {"this_property": ["Choice of a supercell: 2 s on 16 vCPUs (Intel Xeon).", "r²SCAN single point, 6 runs: from 8 s (8 atoms, 1,536 k-points) to 3.6 min (64 atoms, 192 k-points) on 16 vCPUs (AMD EPYC), summing to 9.7 min.", "r²SCAN single point (8 atoms, 1,536 k-points): 13 s on 4 vCPUs (AMD EPYC).", "r²SCAN relaxation in a fixed cell, 4 runs (64 atoms, 3×3×3 k-mesh): from 58 s (5 steps) to 2.5 min (14 steps) on 16 vCPUs (AMD EPYC), summing to 6.1 min.", "Together these used 4.3 vCPU-hours.", "Its runs, timed or not, include those on the perfect crystal, but not any shared ones behind its elements' energies and its competing phases."]}}